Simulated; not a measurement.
{"formula": "MoRh2Pt4", "space_group": "C2/m", "property": "electric field gradients and quadrupole couplings", "method": {"name": "r²SCAN", "program": "dft", "known_error": "These runs use's own PAW data, which differ from the ground state's."}, "notes": ["The gradients are for atoms at rest. Vzz is the tensor's principal value of largest size. A coupling is the size of eQVzz/h, for the isotope's tabulated quadrupole moment Q (Stone, IAEA, INDC(NDS)-0833, 2021). A site's number counts its element's sites in the structure's order.", "Spin–orbit coupling is left out, which can move the gradients at and beside Pt. In our tests it moved some heavy elements' by next to nothing, and Bi's in Bi₂Se₃ by over half."], "caution": "Some of these results are doubtful; see the notes after them.", "structure": {"cell": {"a": 8.71, "b": 3.873, "c": 6.212, "beta": 98.69}, "sites": [["Mo", "2a", 0, 0, 0], ["Rh", "4i", 0.2883, 0, 0.8712], ["Pt", "4i", 0.1475, 0, 0.4198], ["Pt", "4i", 0.4337, 0, 0.2815]], "relaxed_in": "r²SCAN", "starting_structure": "a calculated one from the Alexandria database"}, "values": {"sites": {"Mo": {"Vzz_1e21_V_per_m2": -1.49, "asymmetry": 0.58, "isotope": "95Mo", "quadrupole_coupling_size_MHz": 0.795, "highest_NQR_line_MHz": 0.225}, "Rh": {"Vzz_1e21_V_per_m2": -2.84, "asymmetry": 0.71}, "Pt1": {"Vzz_1e21_V_per_m2": 4.41, "asymmetry": 0.02, "Vzz_axis": "along its bonds to Mo and Rh"}, "Pt2": {"Vzz_1e21_V_per_m2": -4.26, "asymmetry": 0.57, "Vzz_axis": "at 55° to its shortest bond (to Rh)"}}}, "ground_state": {"method": "r²SCAN", "program": "dft", "energy_above_hull_meV_per_atom": 25, "magnetic_order": "none"}, "notes_on_the_results": {"notes": ["By Löwdin's projections in the DFT code, Pt1's d orbitals hold 8.91 electrons, and dxy + dx²−y² − (dxz + dyz)/2 − dz² is +0.04, with z along the axis of Vzz; Pt2's d orbitals hold 8.89 electrons, and dxy + dx²−y² − (dxz + dyz)/2 − dz² is −0.03, with z along the axis of Vzz. These counts move charge from anions to cations, so they compare only between sites with like neighbours, and to about 0.03 electron. A positive imbalance makes Vzz more positive, but uneven p orbitals, which aren't counted, often outweigh it.", "The gradient at Pt1 and Pt2 is what is left of large parts that cancel.", "At Mo and Rh, a coarser mesh of k-points may change the gradient by up to a quarter, or by 0.04 × 10²¹ V/m² where it is small.", "We haven't compared a gradient at Pt1 and Pt2 with measurement, so the known error doesn't cover it."]}, "run_times": {"this_property": ["r²SCAN single point with electric field gradients (7 atoms, 4,032 k-points): 51 s on 16 vCPUs (Intel Xeon).", "r²SCAN single point with electric field gradients on a coarser k-mesh as a check (7 atoms, 1,920 k-points): 79 s on 4 vCPUs (Intel Xeon).", "r²SCAN single point (7 atoms, 864 k-points): 53 s on 4 vCPUs (AMD EPYC).", "Together these used 22 vCPU-minutes."]}}